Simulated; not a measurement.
{"formula": "CaAgF4", "space_group": "I4_1/a", "property": "relaxed structure and formation energy", "method": {"name": "r²SCAN", "program": "dft", "known_error": "On oxides and halides in our tests, it missed measured formation enthalpies by 0.07 eV per atom and volumes by 1% on average. Its competing phases and elements may have used any of our builds. Put on one zero, their energies agreed within 0.13 meV per atom in nine of ten, but about one magnetic run in fifty ended in another state."}, "notes": ["A learned potential took the relaxation's first steps, and DFT finished it. No distortion of lower symmetry was looked for, except any that an order of spins or orbitals brings, so the crystal may be unstable against one.", "The hull is built from a list of measured and predicted phases of these elements, in the same method. Most of those were relaxed by a learned potential and then loosely by DFT, which in a few left the potential's cell as it was.", "In our tests the cohesive energies of 22 transition metals missed by 0.4 eV per atom on average, and a compound carries its elements' errors in proportion.", "The formation energy is relative to fcc Ag, fcc Ca and F₂ molecules.", "r²SCAN can choose the wrong magnetic order, or give one to a crystal that really has none."], "caution": "Some of these results are doubtful; see the notes after them.", "structure": {"origin_choice": 2, "cell": {"a": 5.746, "c": 9.853}, "sites": [["Ag", "4a", 0, 0.25, 0.125], ["Ca", "4b", 0, 0.25, 0.625], ["F", "16f", 0.1497, 0.073, 0.8292]], "relaxed_in": "r²SCAN", "before_relaxation": {"source": "a calculated one from the Alexandria database", "space_group": "I4_1/a", "origin_choice": 2, "cell": {"a": 5.802, "c": 10.352}, "sites": [["Ag", "4a", 0, 0.25, 0.125], ["Ca", "4b", 0, 0.25, 0.625], ["F", "16f", 0.1561, 0.0687, 0.8214]]}}, "values": {"formation_energy_eV_per_atom": -2.711, "energy_above_hull_meV_per_atom": 86, "cohesive_energy_eV_per_atom": 4.12, "band_gap_eV": 1.29, "gap_is_direct": false, "least_direct_gap_eV": 1.37, "density_g_per_cm3": 4.57, "volume_Å3_per_atom": 13.55, "magnetic_order": "antiferromagnetic", "kind_of_order_is_decided_in_this_method": true, "net_moment_μB_per_formula_unit": 0.0, "dimensions_of_bonding": 3, "is_polar": false, "nearest_neighbours_Å": {"Ag–F": 2.09, "Ca–F": 2.3}, "neighbours": {"Ag": "4 F at 2.09 Å [AgF₄, with angles of 93 and 155°]", "Ca": "8 F (4 at 2.30 and 4 at 2.41 Å)", "F": "1 Ag at 2.09 Å and 2 Ca at 2.30 and 2.41 Å"}, "shortest_distances_of_other_pairs_Å": {"Ag–Ag": 3.78, "Ag–Ca": 3.78, "Ca–Ca": 3.78}, "lowest_mixture_of_other_formulas": [{"formula": "AgF2", "space_group": "Pbca", "share_of_atoms": 0.5, "formation_energy_eV_per_atom": -1.328, "structure_is_from": "the Materials Project"}, {"formula": "CaF2", "space_group": "Fm-3m", "share_of_atoms": 0.5, "formation_energy_eV_per_atom": -4.245, "structure_is_from": "the Materials Project"}], "energy_above_that_mixture_meV_per_atom": 75}, "notes_on_the_results": {"notes": ["Through its 4 F, Ag shares corners with 8 Ca. Through its 8 F, Ca shares edges with 4 Ca, and corners with 8 Ag.", "The crystal lies 86 meV per atom above another structure of this formula, one built by analogy with a form of CaCuF₄, in space group I4/mcm. That structure has a formation energy of −2.798 eV per atom and 13.7 Å³ per atom, and is listed with 12 atoms in its primitive cell. On its own mesh of k-points, that structure's gap is 1.0 eV in r²SCAN (a full calculation may find another magnetic order, and a gap that differs by about 1 eV).", "The band gap is indirect, from the zone-boundary point k = (0.5, 0.5, 0.5) to the zone-boundary point k = (0, 0, 1). The least direct gap lies at the zone-boundary point k = (0.5, 0.5, 0.5). Here k is in the reciprocal axes of the conventional cell.", "Without a U, the gap in r²SCAN of a compound with moments on an open d shell can be several times too narrow."]}, "run_times": {"relaxation_and_ground_state": ["The learned potential PET-MAD, first guess at the structure, which DFT may not use (12 atoms): 13 s on 4 vCPUs (AMD EPYC).", "r²SCAN single point, 8 runs (12 atoms): from 7 s (5×5×5 k-mesh, light settings) to 33 s (245 k-points, spin-polarised) on 4 vCPUs (AMD EPYC), summing to 2.2 min.", "r²SCAN single point, 4 runs (24 atoms, 64 k-points, spin-polarised, light settings): 10 to 13 s each on 16 vCPUs (AMD EPYC), summing to 47 s.", "r²SCAN relaxation (12 atoms, 5×5×5 k-mesh, spin-polarised, 6 steps): 12 s on 16 vCPUs (AMD EPYC).", "r²SCAN single point with band energies, 2 runs (12 atoms, 245 k-points, spin-polarised): 13 s (bands at 7 k-points) and 20 s (bands at 64 k-points) on 16 vCPUs (AMD EPYC).", "Together these used 34 vCPU-minutes."]}}